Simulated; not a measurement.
{"formula": "LiMnTiF6", "space_group": "P321", "property": "magnetic ordering temperature, exchange couplings and magnons", "method": {"name": "r²SCAN+U (U = 1.7 eV on Mn and 1.4 eV on Ti) fit to collinear orders' energies, with a classical Monte Carlo", "program": "The DFT code and UppASD 6.0.2", "known_error": "On oxides and fluorides with a U it was mostly too low, and came within a quarter of the measured ordering temperature for 7 of 9 in our first test but only 1 of 11 in a second, where it gave 0.1 to 2 times the measured one, and it was far too high for a ferromagnetic iodide."}, "notes": ["These values belong to the calculated collinear order, which may well not be the real one, and another order would have others.", "The couplings are from the energies of collinear orders, with the relaxed crystal held. 24 runs were made, in cells of up to 54 atoms. The k-meshes have 16 to 36 points.", "The model leaves out anisotropy, which can hold a collinear order against a small gain.", "The Curie–Weiss temperature is much rougher than an ordering temperature, and can have the wrong sign where couplings compete.", "A coupling's neighbours are the number of such pairs that an atom of its first site has, on average.", "With a U the couplings and magnons may still be too strong. Classical spins order too low, which can hide that in the temperature.", "The remaining notes are on the crystal's structure and ground state.", "In our tests on five chlorides and bromides, the gap in r²SCAN with a U was up to 1.5 eV too narrow. We have tested no fluoride, whose gap may be several eV too narrow.", "r²SCAN+U can choose the wrong magnetic order, or give one to a crystal that really has none."], "caution": "Some of these results are doubtful; see the notes after them.", "structure": {"cell": {"a": 8.721, "c": 4.733}, "sites": [["Li", "1a", 0, 0, 0], ["Li", "2d", "1/3", "2/3", 0.4964], ["Mn", "3e", 0.641, 0, 0], ["Ti", "3f", 0.3099, 0, 0.5], ["F", "6g", 0.1114, 0.5298, 0.7314], ["F", "6g", 0.1114, 0.2223, 0.7654], ["F", "6g", 0.2256, 0.4404, 0.2782]], "relaxed_in": "r²SCAN+U (U = 1.7 eV on Mn and 1.4 eV on Ti)", "starting_structure": "a calculated one from the Materials Project"}, "values": {"curie_temperature_K": null, "mean_field_temperature_K": null, "curie_weiss_temperature_K": -6.6, "model_keeps_the_order": false, "magnon_bandwidth_meV": null, "mean_spins_with_what_they_induce_μB": {"Mn": 5.0, "Ti": 1.0}, "chief_couplings": [{"pair": "Mn–Ti", "distance_Å": 3.73, "neighbours": 2, "spins": "opposed", "J_meV": 0.1}, {"pair": "Mn–Ti", "distance_Å": 3.77, "neighbours": 2, "spins": "opposed", "J_meV": -2.01}, {"pair": "Mn–Ti", "distance_Å": 3.77, "neighbours": 2, "spins": "opposed", "J_meV": 0.17}, {"pair": "Mn–Ti", "distance_Å": 6.28, "neighbours": 2, "spins": "opposed", "J_meV": 0.0}, {"pair": "Mn–Ti", "distance_Å": 6.3, "neighbours": 2, "spins": "opposed", "J_meV": 0.01}, {"pair": "Ti–Ti", "distance_Å": 4.68, "neighbours": 2, "spins": "parallel", "J_meV": 0.07}, {"pair": "Ti–Ti", "distance_Å": 4.73, "neighbours": 2, "spins": "parallel", "J_meV": 0.01}, {"pair": "Ti–Ti", "distance_Å": 5.22, "neighbours": 4, "spins": "parallel", "J_meV": 0.0}, {"pair": "Mn–Mn", "distance_Å": 4.73, "neighbours": 2, "spins": "parallel", "J_meV": -0.05}, {"pair": "Mn–Mn", "distance_Å": 4.85, "neighbours": 4, "spins": "parallel", "J_meV": -0.04}, {"pair": "Mn–Mn", "distance_Å": 5.42, "neighbours": 2, "spins": "parallel", "J_meV": 0.04}, {"pair": "Mn–Mn", "distance_Å": 6.78, "neighbours": 4, "spins": "parallel", "J_meV": -0.02}, {"pair": "Mn–Mn", "distance_Å": 7.2, "neighbours": 2, "spins": "parallel", "J_meV": -0.07}]}, "ground_state": {"method": "r²SCAN+U", "program": "dft", "energy_above_hull_meV_per_atom": 0, "magnetic_order": "ferrimagnetic", "kind_of_order_is_decided_in_this_method": false}, "notes_on_the_results": {"notes": ["They are fitted to E = −Σ J e·e over pairs of unit vectors, so a positive J favours parallel spins. There are 16 couplings, out to 7.2 Å, which take in those of longer bonds. Of the couplings, 3 are too small to tell from none, and taken as none. The fit has no separate term for 3 bonds within that reach. The fit misses the energies by 0.00 meV per spin, where those energies span 3.7 meV per spin. One of the orders lies 0.21 meV per spin below the calculated order.", "All of one atom's couplings add up to: Mn +3.04, Ti +3.61 meV. In such a sum each counts as positive where it favours this order. In the model, parallel spins lie 3.4 meV per spin above this order, with the structure held.", "Cooled in UppASD, the model ends in a spiral or canted state, 0.52 meV per spin below this order. That gain is 23.7% of the cooled state's energy. In that state the Mn–Ti pairs at 3.73 Å that are opposed in this order have a mean cosine of +0.50, and the Mn–Ti pairs at 3.77 Å that are opposed in this order have a mean cosine of −0.25.", "In a classical Monte Carlo (UppASD) the cooled state orders at 5.4 K, against 17 K in mean field. Since that state isn't the collinear order that was calculated, neither of its temperatures is given as a value. In a ferrimagnet the Curie–Weiss temperature describes only the susceptibility far above the transition, and says little about the transition itself.", "With the same couplings, quantum spins that all had one S would have mean-field and Curie–Weiss temperatures (S + 1)/S times as large as these classical ones. But the model's moments differ in size, and if the real spins do too, no such factor holds.", "The remaining notes are on the crystal's structure and ground state.", "The magnetic order is undecided, since the lowest states are too close to rank with confidence."]}, "run_times": {"this_property": ["r²SCAN+U single point, 2 runs (27 atoms, 36 k-points, spin-polarised): 39 to 42 s each on 4 vCPUs (AMD EPYC).", "r²SCAN+U single point, 22 runs (spin-polarised): from 19 s (54 atoms, 16 k-points) to 56 s (54 atoms, 18 k-points) on 16 vCPUs (AMD EPYC), summing to 12 min.", "UppASD, classical Heisenberg Monte Carlo temperature scan with the model's ground state (6 spins and 63 couplings per cell, supercells of some thousands of spins): 30 s on 16 vCPUs (AMD EPYC).", "Together these used 3.5 vCPU-hours."]}}